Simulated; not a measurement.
{"subject": "Segregation of Bi to the coincidence interface of Cu(111) with Ti-terminated TiN(111)", "series": ["Guests at the coincidence interface of Cu(111) with Ti-terminated TiN(111), in which the guest changes", "Bi at the interfaces of Cu (fcc), in which the other material or the faces that meet changes"], "method": "Plane-wave PAW r²SCAN, at a cutoff of 510 eV, with no spin–orbit coupling, zero-point energy or entropy. The periodic cell has 147 sites and one guest for every 0.66 nm² of the interface, 8.8 Å from its images. Its size is fixed, and its second interface, whose atoms are held, is 14.7 Å away across the Cu. The learned potential PET-MAD proposed forms at the interface from 19 starts. r²SCAN relaxed 6 of those forms, mostly the likeliest to be lowest. The perfect crystal, in a cell of 108 sites, was searched likewise. The starts had the guest both on sites and in holes, and an atom that it replaces goes to the perfect crystal. A guest beside a vacancy wasn't tried, and a large one may lie lower there. Nor was it tried on the sites of the TiN or inside that, where it may lie lower. Relaxations ran to 0.015 eV/Å, looser than the program's default, on 6 k-points with a Gaussian smearing of 0.25 eV. Each energy is a single point on 35 k-points, at a smearing of 0.15 eV, with a search for lower electronic states, extrapolated to no smearing. In those the program solves a few k-points and interpolates to the rest, which isn't its default, and the search's trials take a coarser mesh. The other cells' meshes are about as dense. The other methods are such single points on r²SCAN's lowest structures, scaled to their own volume of Cu: PBEsol (480 eV, lengths × 0.9964) and RPBE (480 eV, lengths × 1.0269). Neighbours are an element's atoms up to 1.25 times as far as its nearest. A Bader charge is left out where the program warned that the basins are ill-defined. A segregation energy is a form's energy less that of the guest's lowest form in the perfect crystal, so a negative one means that the interface binds it. Whether the guest would dissolve or precipitate isn't tested.", "known_errors": "In our tests on 6 cases at interfaces, twice the area moved the lowest segregation energy by 0.04 eV on average (8% of the mean size, and at most 0.11 eV), and the change in the work of separation by 0.07 eV on average (8% of the mean size, and at most 0.18 eV). Harder searches on other potentials found a form over 0.05 eV lower, in the bulk or at the interface, in none of 20 random cases, and on the faces in 4 of 20. None of those tests had a compound wire or SiO2. ", "lab_check": "Too few measurements could be compared to pass or fail our segregation energies at interfaces. Against the only one, a loosely measured enthalpy at Al's interface with Al₂O₃, r²SCAN bound the guest too weakly, by 57% of the measured size.", "clean_interface": {"method": "r²SCAN", "surface_cells_of_wire_and_partner": [4, 3], "angle_between_their_shortest_lattice_vectors_deg": 30.0, "wire_strain_percent": 0, "partner_principal_strains_percent": [-2.4, -2.4], "wire_thickness_A": 14.7, "partner_thickness_A": 9.6, "wire_atoms_in_a_full_layer": 12, "wire_atoms_added_at_the_interface": 0, "wires_outer_layers": [{"atoms": 12, "spacing_from_the_partners_first_layer_A": 2.27}], "pairs_across_the_interface": {"Cu-N": {"shortest_A": 3.52}, "Cu-Ti": {"shortest_A": 2.5, "within_3.5_A": {"pairs_per_nm2": 54.2, "mean_A": 2.87}}}, "work_of_separation_J_m2": 3.65, "work_of_parting_one_layer_within_the_wire_J_m2": 3.0, "found_by": "learned potentials' searches over translations and the number of the wire's atoms, with the lowest forms relaxed in r²SCAN. The orientation and termination were chosen, and the interface was kept sharp."}, "in_the_perfect_crystal": [{"form": "in place of Cu", "r²SCAN": {"site_without_the_guest": {"neighbours": "12 Cu at a mean 2.53 Å", "Voronoi_volume_A3": 11.4}, "guest_to_neighbours_A": {"Cu": [2.67, 2.67, 2.67, 2.67, 2.67, 2.67, 2.67, 2.67, 2.67, 2.67, 2.67, 2.67]}, "guest_Voronoi_volume_A3": 13.4, "largest_move_of_the_host_A": 0.14, "guest_Bader_charge_e": 0.14}}], "at_the_interface": [{"form": "in place of Cu, 1.2 Å from the plane (the roomiest site)", "such_places_per_nm2": 13.55, "r²SCAN": {"site_without_the_guest": {"neighbours": "9 Cu at a mean 2.54 Å and 2 Ti at a mean 2.81 Å", "Voronoi_volume_A3": 12.5}, "guest_to_neighbours_A": {"Cu": [2.53, 2.61, 2.69, 2.69, 2.69, 2.69, 2.71, 2.75, 2.75], "Ti": [2.66, 3.07, 3.1]}, "guest_Voronoi_volume_A3": 14.4, "largest_move_of_the_host_A": 0.25, "segregation_energy_eV": -0.4}}, {"form": "in place of Cu, 1.1 Å from the plane", "such_places_per_nm2": 4.52, "r²SCAN": {"site_without_the_guest": {"neighbours": "9 Cu at a mean 2.55 Å and 3 Ti at a mean 2.75 Å", "Voronoi_volume_A3": 12.3}, "guest_to_neighbours_A": {"Cu": [2.56, 2.57, 2.57, 2.71, 2.71, 2.71, 2.73, 2.73, 2.74], "Ti": [2.85, 2.87, 2.87]}, "guest_Voronoi_volume_A3": 14.1, "largest_move_of_the_host_A": 0.22, "guest_Bader_charge_e": -0.39, "segregation_energy_eV": -0.35}}, {"form": "in place of Cu, 3.2 Å from the plane", "such_places_per_nm2": 13.55, "r²SCAN": {"site_without_the_guest": {"neighbours": "12 Cu at a mean 2.54 Å", "Voronoi_volume_A3": 11.5}, "guest_to_neighbours_A": {"Cu": [2.61, 2.63, 2.63, 2.64, 2.65, 2.66, 2.67, 2.67, 2.7, 2.72, 2.72, 2.74]}, "guest_Voronoi_volume_A3": 13.4, "largest_move_of_the_host_A": 0.24, "guest_Bader_charge_e": 0.12, "segregation_energy_eV": -0.13}}, {"form": "in place of Cu, 3.2 Å from the plane (the tightest site)", "such_places_per_nm2": 4.52, "r²SCAN": {"site_without_the_guest": {"neighbours": "12 Cu at a mean 2.53 Å", "Voronoi_volume_A3": 11.4}, "guest_to_neighbours_A": {"Cu": [2.62, 2.62, 2.62, 2.66, 2.66, 2.66, 2.69, 2.69, 2.69, 2.7, 2.7, 2.7]}, "guest_Voronoi_volume_A3": 13.4, "largest_move_of_the_host_A": 0.2, "guest_Bader_charge_e": 0.13, "segregation_energy_eV": -0.04}}, {"form": "interstitial, 1.1 Å from the plane", "such_places_per_nm2": 4.52, "r²SCAN": {"nearest_site_of_the_clean_cell_A": 1.45, "guest_to_neighbours_A": {"Cu": [2.48, 2.51, 2.51, 2.51, 2.63, 2.64, 2.64], "Ti": [2.89, 2.9, 2.9]}, "guest_Voronoi_volume_A3": 14.1, "largest_move_of_the_host_A": 1.09, "guest_Bader_charge_e": -0.23, "segregation_energy_eV": 0.92}}, {"form": "near a site of Cu, whose atom it has pushed into a hole, 1.2 Å from the plane", "such_places_per_nm2": 13.55, "r²SCAN": {"site_without_the_guest": {"neighbours": "9 Cu at a mean 2.54 Å and 2 Ti at a mean 2.81 Å", "Voronoi_volume_A3": 12.5}, "guest_off_that_site_A": 0.78, "guest_to_neighbours_A": {"Cu": [2.49, 2.5, 2.51, 2.54, 2.54, 2.62, 2.74, 3.01, 3.04], "Ti": [2.8, 2.94, 3.03]}, "guest_Voronoi_volume_A3": 13.9, "largest_move_of_the_host_but_for_the_pushed_atom_A": 0.92, "guest_Bader_charge_e": -0.18, "segregation_energy_eV": 1.05}}], "lowest_form": {"segregation_energy_eV": {"r²SCAN": -0.4, "PBEsol": -0.43, "RPBE": -0.47}, "agreement": "The methods agree on the sign. In r²SCAN, PBEsol and RPBE the interface binds the guest. They span 0.07 eV, or 15% of the largest."}, "structure": {"about": "The lowest form at the interface, relaxed in r²SCAN, in Å, from the guest outwards. The interface is normal to z.", "cell": [[7.585, 4.379, 0.0], [-7.585, 4.379, 0.0], [0.0, 0.0, 24.258]], "atoms": "Bi 0.00 0.00 0.00; Cu 2.52 0.01 0.08; Cu 1.14 0.78 -2.21; Ti -1.16 -0.03 2.40; Cu -0.20 -1.55 -2.19; Cu -1.61 2.15 -0.04; Cu 1.08 -2.47 0.00; Cu 1.12 2.45 0.00; Cu -1.58 -2.20 -0.04; Cu -2.74 -0.02 0.10; Cu -1.49 0.72 -2.19; Ti 1.45 1.41 2.31; Ti 1.45 -1.46 2.31; Cu 2.30 -1.47 -2.10; N 0.58 -0.03 3.48; Cu -0.23 2.91 -2.09; Cu -2.75 -1.46 -2.12; Ti -1.07 2.92 2.31; Ti -1.07 -2.98 2.31; Cu 3.54 -2.12 -0.02; Cu 3.57 2.11 -0.05; N -1.94 1.46 3.48; Cu 3.62 0.70 -2.12; N -1.94 -1.51 3.48; Cu 2.36 2.92 -2.13; Cu 1.06 -0.74 -4.20; Cu 1.08 -3.73 -2.10; Cu -0.20 1.45 -4.20; Ti -3.61 1.41 2.30; Cu -1.47 -0.75 -4.20; Ti -3.61 -1.46 2.29; N 0.60 2.88 3.46; Cu -3.97 0.74 -2.09; Ti 3.95 -0.03 2.31; N 0.60 -2.94 3.46; N 3.13 1.44 3.46; N 3.13 -1.49 3.46; Ti -0.25 1.44 4.69; Ti -0.25 -1.49 4.69; Cu 4.95 -0.02 -0.01; Cu 2.35 1.46 -4.20; Cu -5.07 -0.01 0.00; Cu -0.20 -2.96 -4.19; Ti 2.28 -0.03 4.69; Cu -2.75 1.45 -4.19; Ti -2.79 -0.03 4.70; Cu 4.84 -1.46 -2.12; Cu 3.57 -0.75 -4.17; Cu 2.31 -2.94 -4.15; Cu 1.06 3.61 -4.16; N -4.48 -0.03 3.45; Cu -3.99 -0.73 -4.18; Ti 2.28 2.89 4.67; Ti 2.28 -2.95 4.67; N -1.09 -0.03 5.96; Cu -0.22 -0.02 -6.25; N 1.44 1.43 5.95; N 1.44 -1.49 5.95; Cu 6.14 0.72 -2.11; Cu 4.87 1.44 -4.17; Ti -6.18 -0.03 2.28; N 5.65 -0.03 3.47; Cu 2.31 -0.02 -6.24; Cu 1.05 2.17 -6.24; Cu 1.05 -2.21 -6.23; N -1.09 2.90 5.95; N -1.09 -2.95 5.95; Cu -1.48 2.17 -6.23; Cu -1.47 -2.21 -6.23; Cu -2.74 -0.01 -6.24; Ti 4.81 1.43 4.68; Ti 4.81 -1.49 4.68; N -3.62 1.43 5.95; N -3.62 -1.49 5.95; N 3.96 -0.03 5.95; Ti 0.59 -0.03 7.22; Cu 7.32 -0.03 0.09; Cu 6.11 -0.75 -4.16; Cu 3.57 -2.21 -6.22; Cu 3.59 2.18 -6.23; Ti -1.93 1.44 7.22; Ti -1.93 -1.49 7.22; Ti 0.60 2.89 7.22; Ti 0.60 -2.94 7.22; Cu 4.84 -0.02 -6.22; Ti 3.12 1.44 7.22; Ti 3.12 -1.49 7.22; Cu -5.28 -0.02 -6.22; Cu 1.04 0.70 -8.29; Cu -0.22 -1.48 -8.29; Cu -1.49 0.71 -8.28; Ti -4.47 -0.02 7.22; N -6.15 -0.03 5.95; N -0.25 1.44 8.45; N -0.25 -1.48 8.45; Ti 7.34 -0.03 4.68; N 2.28 -0.02 8.41; Cu 2.31 -1.48 -8.28; Cu -0.22 2.90 -8.28; Cu -2.75 -1.48 -8.28; N -2.78 -0.02 8.41; Cu 3.57 0.72 -8.28; Cu 2.30 2.90 -8.28; Cu 1.03 -3.67 -8.27; Ti 5.65 -0.02 7.22; N 2.28 2.90 8.45; Cu -4.03 0.70 -8.27; N 2.28 -2.94 8.45; Cu 7.37 -0.03 -6.22; Ti -1.12 -0.02 9.59; Cu 4.83 -1.48 -8.28; Ti 1.45 1.41 9.59; Ti 1.45 -1.46 9.59; N 4.81 1.44 8.45; N 4.81 -1.48 8.45; Ti -1.08 2.92 9.59; Ti -1.08 -2.97 9.59; Cu 6.09 0.70 -8.27; Ti -3.60 1.41 9.59; Ti -3.60 -1.46 9.59; Ti 3.93 -0.02 9.59; Cu 1.05 -0.78 -10.33; Cu -0.24 1.44 -10.33; Cu -1.49 -0.72 -10.33; Cu 2.26 1.43 -10.33; Cu -0.27 -2.95 -10.33; Cu -2.80 1.43 -10.33; Cu 3.56 -0.72 -10.33; Cu 2.29 -2.94 -10.32; Cu 1.04 3.66 -10.33; Cu -4.01 -0.77 -10.33; N 7.34 -0.02 8.41; Ti -6.18 -0.02 9.59; Cu 4.82 1.44 -10.33; Cu -0.11 -0.02 11.87; Cu 2.28 -0.02 11.80; Cu 6.10 -0.78 -10.33; Cu -2.78 -0.02 11.80; Cu 0.95 2.28 11.87; Cu 0.95 -2.33 11.87; Cu -1.58 2.05 11.87; Cu -1.58 -2.10 11.87; Cu 3.48 2.05 11.87; Cu 3.47 -2.10 11.87; Cu 4.94 -0.02 11.87; Cu -5.17 -0.02 11.87; Cu 7.34 -0.02 11.80"}, "run_times": ["relaxations with the learned potential PET-MAD, which propose the guest's sites, 2 runs (108 to 147 atoms): 131 to 270 s each on 16 vCPUs (AMD EPYC).", "r²SCAN relaxation, 14 runs (108 to 148 atoms): 95 to 3,269 s each on 8 vCPUs (AMD EPYC, AMD EPYC 9755, Intel Xeon).", "r²SCAN single point, with a search for lower electronic states, in the DFT code, 2 runs (108 to 147 atoms): 36 to 63 s each on one H200.", "r²SCAN single point, with a search for lower electronic states, in the DFT code (108 atoms): 1,172 s on 16 vCPUs (AMD EPYC 9755).", "PBEsol stresses of the perfect crystal, for its lattice, in the DFT code (1 atoms): 4 s on 16 vCPUs (AMD EPYC).", "PBEsol single point, with a search for lower electronic states, in the DFT code (108 atoms): 527 s on 16 vCPUs (Intel Xeon).", "PBEsol single point, with a search for lower electronic states, in the DFT code, 2 runs (108 to 147 atoms): 22 to 27 s each on one H200.", "RPBE stresses of the perfect crystal, for its lattice, in the DFT code (1 atoms): 5 s on 16 vCPUs (AMD EPYC).", "RPBE single point, with a search for lower electronic states, in the DFT code (108 atoms): 251 s on 16 vCPUs (Intel Xeon).", "RPBE single point, with a search for lower electronic states, in the DFT code, 2 runs (108 to 147 atoms): 30 to 31 s each on one H100.", "r²SCAN single point, with a search for lower electronic states, in the DFT code, 6 runs (147 to 148 atoms): 50 to 62 s each on one H100.", "PBEsol single point, with a search for lower electronic states, in the DFT code (147 atoms): 30 s on one H100.", "RPBE single point, with a search for lower electronic states, in the DFT code (147 atoms): 28 s on one H200."]}